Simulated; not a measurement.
{"formula": "Mg4CuGa", "space_group": "I422", "property": "surface energy and work function", "of": {"face": "(1 0 1)", "terminations": ["Mg, with Ga at 0.36 Å beneath it as cut", "Mg, with Cu at 0.36 Å beneath it as cut"]}, "method": {"name": "r²SCAN on a slab", "program": "dft", "known_error": "In our r²SCAN tests, work functions were 0.2 eV too low on average and up to 0.7 (37 faces of 16 crystals), and five elements' mean surface energies within 21% of measurement; compounds' are untested."}, "notes": ["The surface stress is rough: in our test on one face of a metal, it went from 0.8 to 1.9 N/m with the mesh and the thickness.", "The cut breaks 32.3 Mg–Mg (3.03 to 3.53 Å), 7.2 Mg–Cu (2.80 Å), 7.2 Mg–Ga (2.80 Å) and 3.6 Cu–Ga (2.56 Å) bonds per nm², for the two new faces together.", "The slab's two sides differ, so its energy and stress are their means, and any pair of numbers is in the order of the terminations.", "The slab is bare and stoichiometric. A learned potential (PET-OMat) chose its cut and starting positions, from which r²SCAN relaxed it, with its middle held. A reconstruction may have been missed, and no other thickness was tried."], "structure": {"cell": {"a": 6.646, "c": 5.123}, "sites": [["Mg", "8j", 0.1613, 0.6613, 0.25], ["Cu", "2a", 0, 0, 0], ["Ga", "2b", 0, 0, 0.5]], "relaxed_in": "r²SCAN", "starting_structure": "a calculated one from the Alexandria database", "slab": {"atoms": 24, "thickness_A": 16.2, "surface_cell": {"a": 5.35, "b": 5.35, "gamma": 76.8}}}, "values": {"mean_surface_energy_J_per_m2": 0.89, "work_function_eV": [3.8, 3.72], "mean_tensile_surface_stress_averaged_over_directions_N_per_m": 1.1, "outer_atoms_move_out_from_slab_middle_A": [{"Mg": -0.1}, {"Mg": -0.04}]}, "ground_state": {"method": "r²SCAN", "program": "dft", "energy_above_hull_meV_per_atom": 24, "magnetic_order": "none"}, "notes_on_the_results": {"notes": ["Another cut of this face gives 0.98 J/m², as the mean of its two sides."]}, "run_times": {"this_property": ["The learned potential PET-OMat, first guess at the structure, which DFT may not use (6 atoms): 8 s on 4 vCPUs (Intel Xeon).", "The learned potential PET-OMat, screening and relaxations of candidate slabs, 3 runs (at most 112 atoms): from 30 s (1 face) to 2.9 min (13 faces) on 16 vCPUs (AMD EPYC), summing to 4.0 min.", "r²SCAN relaxation in a fixed cell, 6 runs (cell with vacuum): from 13 s (18 atoms, 56 k-points, 4 steps) to 2.3 min (60 atoms, 24 k-points, 4 steps) on 16 vCPUs, summing to 8.2 min.", "r²SCAN single point, 9 runs: from 34 s (12 atoms, 924 k-points) to 2.4 min (60 atoms, 55 k-points, cell with vacuum) on 16 vCPUs, summing to 11 min.", "r²SCAN single point, 3 runs (6 atoms): from 83 s (1,694 k-points) to 2.1 min (1,980 k-points) on 4 vCPUs (Intel Xeon), summing to 5.0 min.", "Together these used 6.6 vCPU-hours.", "These runs were for 6 cuts of its faces together."]}}